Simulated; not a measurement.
{"formula": "Fe2TiO5", "space_group": "Cmcm", "property": "lattice thermal conductivity", "of": {"temperature_K": 600}, "method": {"name": "the phonons' Boltzmann equation with three-phonon, four-phonon and isotope scattering but none by spins, and wave-like tunnelling between branches, on forces from r²SCAN+U", "program": "The DFT code, phono3py 4.13 and FourPhonon 1.3, with our own scripts for the force constants", "known_error": "In our test of r²SCAN near 300 K on 7 crystals with such strongly damped phonons, it was typically a factor of 1.4 from the measured value, and mostly too low. None of those was a metal or a magnet, or held hydrogen."}, "notes": ["The crystal is taken as perfectly ordered, and any mixing of its elements on one kind of site, as in a solid solution, would usually lower the conductivity, and greatly if their masses differ widely.", "The conductivity is a mean over directions, for the perfect lattice as it is at 0 K, whether or not that survives to this temperature.", "The force constants were fitted to the forces in 46 randomly displaced supercells, with Born charges found by perturbation theory with PBEsol+U, on the crystal as relaxed in that, with a U of 3.5 eV on Fe.", "The strongest bonds set the cubic forces' share, which says little of a loosely held atom.", "The carriers' medians are weighted by the heat that each mode carries, and that of the free path needn't be the product of the other two. These medians follow whichever modes still carry the heat, so more scattering can raise them.", "Branches are counted from the lowest at each wavevector.", "The phonons' mesh has 550 wavevectors, and a listed mode's share of the heat is that of all its equivalent wavevectors together. The modes nearest Γ also stand for the longer waves that the mesh misses, so their shares, and those of the lowest frequencies, depend on the mesh.", "Tunnelling between branches is in the conductivity, and is left out of the shares of the heat and of the medians.", "The grains' walls are taken to scatter every phonon. The values by axis within one grain have the bulk crystal's tunnelling.", "An element's sites are numbered in the order in which the structure lists them.", "The heat capacity and the diffusivity too are the vibrations' alone.", "Wavevectors q are in the reciprocal axes of the conventional cell.", "The remaining notes are on the crystal's structure and ground state.", "A real form can lie above another if it is made at high pressure or temperature. DFT can also misrank two forms, as r²SCAN puts rutile above anatase, and hcp Co above bcc.", "In our tests on oxides, the gap in r²SCAN with a U missed measured ones by 0.5 eV on average, and was about as often too wide as too narrow.", "r²SCAN+U can choose the wrong magnetic order, or give one to a crystal that really has none."], "caution": "Some of these results are doubtful; see the notes after them.", "values": {"conductivity_W_per_m_K": 4.7, "conductivity_by_axis_W_per_m_K": {"a": 4.5, "b": 4.1, "c": 5.6}, "isotopically_pure_conductivity_W_per_m_K": 4.7, "conductivity_in_100_nm_grains_W_per_m_K": 3.5, "conductivity_by_axis_within_one_100_nm_grain_W_per_m_K": {"a": 3.6, "b": 3.0, "c": 3.9}, "frequency_below_which_heat_is_carried_in_100_nm_grains_cm-1": {"50%": 92, "90%": 315}, "percent_of_heat_by_the_lowest_three_branches_in_100_nm_grains": 62, "lattice_thermal_diffusivity_mm2_per_s": 1.4, "isochoric_heat_capacity_MJ_per_m3_K": 3.34, "heat_carriers": {"median_free_path_nm": 35, "median_speed_km_per_s": 3.8, "median_lifetime_ps": 6.2, "percent_of_heat_capacity_that_carries_half_the_heat": 0.34}, "frequency_below_which_heat_is_carried_cm-1": {"50%": 71, "90%": 264}, "percent_of_heat_by_frequency_cm-1": {"0 to 50": 31, "50 to 100": 38, "100 to 150": 12, "150 to 200": 4, "200 to 250": 4, "250 to 300": 4, "300 to 350": 2, "350 to 400": 1, "over 400": 4}, "percent_of_heat_by_branch": {"1": 31, "2": 25, "3": 18, "4": 4, "5": 4, "6": 1, "7 to 48": 18}, "modes_that_carry_the_most_heat": [{"branch": 2, "at": "q = (0, 0, 1/5)", "equivalent_wavevectors": 2, "frequency_cm-1": 31, "speed_km_per_s": 4.6, "lifetime_ps": 87, "percent_of_heat": 6.7}, {"branch": 1, "at": "q = (0, 1/5, 1/5)", "equivalent_wavevectors": 4, "frequency_cm-1": 38, "speed_km_per_s": 4.2, "lifetime_ps": 50, "percent_of_heat": 5.6}, {"branch": 1, "at": "q = (0, 1/5, 0)", "equivalent_wavevectors": 2, "frequency_cm-1": 21, "speed_km_per_s": 3.1, "lifetime_ps": 130, "percent_of_heat": 4.5}, {"branch": 1, "at": "q = (1/11, 0, 0)", "equivalent_wavevectors": 2, "frequency_cm-1": 26, "speed_km_per_s": 3.4, "lifetime_ps": 67, "percent_of_heat": 3.5}, {"branch": 3, "at": "q = (0, 1/5, 0)", "equivalent_wavevectors": 2, "frequency_cm-1": 55, "speed_km_per_s": 8.1, "lifetime_ps": 12, "percent_of_heat": 2.7}, {"branch": 3, "at": "q = (1/11, 1/5, 0)", "equivalent_wavevectors": 4, "frequency_cm-1": 83, "speed_km_per_s": 7.6, "lifetime_ps": 6.3, "percent_of_heat": 2.6}, {"branch": 2, "at": "q = (1/11, 1/5, 1/5)", "equivalent_wavevectors": 8, "frequency_cm-1": 53, "speed_km_per_s": 4.2, "lifetime_ps": 12, "percent_of_heat": 2.6}, {"branch": 2, "at": "q = (1/11, 0, 0)", "equivalent_wavevectors": 2, "frequency_cm-1": 37, "speed_km_per_s": 4.3, "lifetime_ps": 29, "percent_of_heat": 2.5}], "heat_capacity_weighted_anharmonic_linewidth_percent_of_frequency": 7.0, "cubic_forces_at_classical_thermal_displacements_percent_of_harmonic": 21, "four_phonon_percent_of_heat_carrying_phonons_scattering": 15, "tunnelling_percent_of_conductivity": 20}, "structure": {"cell": {"a": 3.734, "b": 9.875, "c": 9.945}, "sites": [["Fe", "8f", 0, 0.14, 0.0623], ["Ti", "4c", 0, 0.8191, 0.25], ["O", "4c", 0, 0.2527, 0.25], ["O", "8f", 0, 0.0474, 0.6188], ["O", "8f", 0, 0.3064, 0.5783]], "relaxed_in": "r²SCAN+U (U = 2.5 eV on Fe and 1.4 eV on Ti)", "starting_structure": "a calculated one from the Materials Project"}, "ground_state": {"method": "r²SCAN+U", "program": "dft", "energy_above_hull_meV_per_atom": 28, "magnetic_order": "antiferromagnetic"}, "notes_on_the_results": {"notes": ["The forces are those of the antiferromagnetic state that was calculated, at 0 K. Its spins then have less symmetry than the crystal, so the fit averages the force constants over their domains, and misses the harmonic forces by 0.2%. Heat that the spins carry is left out, and so is their scattering of phonons. That scattering would lower the lattice's part, above all where the spins are disordered. In our test at 300 K, MnF₂, MnO and MnTe, and NiO and Fe₂O₃ with a U, came out at 0.7 to 1.4 times their measured conductivities, but Cr₂O₃ at 3.4 times.", "The conductivity would be 15% higher without four-phonon scattering, and unchanged in the relaxation-time approximation.", "Our own correction for the longest sound waves, which phono3py's mesh samples poorly, gives 14% of the conductivity.", "Tunnelling isn't calculated again for the mean values without four-phonon scattering, with one isotope of each element and in grains, but is held at 0.97 W/(m K).", "By the fitted force constants, the lowest optical mode at Γ is 126 cm⁻¹, moving the atoms mostly along b, with 61% of its kinetic energy on Fe and 38% on O (23% on O3 and 15% on O2); and the lowest mode of the waves that double the cell, at q = (0, 0, 1/2), is 69 cm⁻¹, moving the atoms mostly along b, with 47% of its kinetic energy on Fe, 32% on O (15% on O3 and 12% on O2) and 21% on Ti.", "At 600 K its phonons are strongly damped. Heat then also shifts their frequencies, which is left out, and can change the value by a third or more.", "A separate calculation of its harmonic spectrum, by frozen waves, found no imaginary mode at its own wavevectors.", "The remaining notes are on the crystal's structure and ground state.", "Another structure of this formula, one from the Materials Project in space group Cmc2_1, lies 9 meV per atom below the crystal."]}, "run_times": {"this_property": ["Drawing of randomly displaced supercells: 3 s on 4 vCPUs (AMD EPYC).", "r²SCAN+U single point, 50 runs (spin-polarised): from 22 s (96 atoms, 3 k-points) to 3.0 min (160 atoms, 6 k-points) on 16 vCPUs (AMD EPYC), summing to 55 min.", "PBEsol+U single point (32 atoms, 36 k-points, spin-polarised): 32 s on 4 vCPUs (AMD EPYC).", "PBEsol+U single point (32 atoms, 120 k-points, spin-polarised): 30 s on 16 vCPUs (AMD EPYC).", "PBEsol+U relaxation (32 atoms, 36 k-points, spin-polarised, 6 steps): 23 s on 16 vCPUs (AMD EPYC).", "PBEsol+U single point with band energies, 2 runs (32 atoms, 120 k-points, spin-polarised): 35 s (bands at 14 k-points) and 52 s (bands at 77 k-points) on 16 vCPUs (AMD EPYC).", "PBEsol+U DFPT permittivity and Born charges with their ground state (32 atoms, 40 k-points, 48-point k-mesh for the field's response in a reduced basis, spin-polarised): 6.2 min on 16 vCPUs (AMD EPYC).", "phono3py and FourPhonon, phonon Boltzmann transport with three-phonon scattering and randomly sampled four-phonon processes, after a fit of force constants to given forces (16 atoms, 550 three-phonon q-points): 3.1 min on 16 vCPUs (Intel Xeon).", "Together these used 18 vCPU-hours."]}}